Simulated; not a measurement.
{"formula": "PbZrO3", "space_group": "Imma", "property": "point defect", "of": {"defect": "Zr vacancy"}, "method": {"name": "r²SCAN supercell at one k-point, searched from several starting structures in PBEsol, corrected for its size, and set against HSE06's band edges", "program": "VASP 6.6.1, with our DFT code for the band edges and the permittivity, and pydefect 0.10.1 for the correction"}, "notes": ["Charges from +4 to −4 were calculated, in a supercell of 60 atoms whose images lie 10.1 Å apart. There, at one mean-value k-point, away from Γ, VASP relaxed 47 defect structures with PBEsol, and then, with r²SCAN, the best at each charge that the defect held. A relaxation stops, often at its first step in the second functional, once it is predicted to gain under 4 meV more in the first or 8 meV in the second, and that gain is counted. One that runs out of steps may have up to 50 meV left. The size correction (after Kumagai and Oba) uses a static permittivity taken as 96 to over 200 by axis. In our DFT code's perturbation theory with r²SCAN a polar vibration is imaginary, at 67i cm⁻¹, so the crystal has no static permittivity of its own, and that vibration is taken as real and very soft.", "The band edges are HSE06's, by our DFT code, 3.1 eV apart. Aligned by the mean electrostatic potential, HSE06's valence-band top lies 0.44 eV below r²SCAN's, and its conduction-band bottom 0.12 eV above r²SCAN's, whose gap is 2.56 eV with the supercell's settings. These values leave out spin–orbit coupling, which narrows the ground state's gap by 0.31 eV. Unless it is said below, a deep level stays put while those edges move, so its depth changes by that edge's shift.", "Only the nearest neighbours are listed, so longer bonds may be left out.", "The remaining notes are on the crystal's structure and ground state.", "The gap in r²SCAN is typically 20 to 30% too narrow, by our tests.", "With spin–orbit coupling a gap in r²SCAN is usually too narrow, so it needn't be nearer the real one than the gap without."], "caution": "Some of these results are doubtful; see the notes after them.", "values": {"stable_charges": null, "transition_levels": null, "formation_energy_with_fermi_level_at_valence_band_top_eV": null, "formation_energy_with_fermi_level_in_mid_gap_eV": null}, "structure": {"cell": {"a": 5.857, "b": 8.196, "c": 5.897}, "sites": [["Pb", "4e", 0, 0.25, 0.481], ["Zr", "4a", 0, 0, 0], ["O", "4e", 0, 0.25, 0.9249], ["O", "8g", 0.25, 0.0455, 0.25]], "relaxed_in": "r²SCAN", "starting_structure": "a calculated one from the Open Quantum Materials Database"}, "ground_state": {"method": "r²SCAN", "program": "our DFT code", "energy_above_hull_meV_per_atom": 47, "magnetic_order": "none"}, "notes_on_the_results": {"notes": ["By its imaginary polar vibration the perfect crystal would distort at 0 K, and these numbers are for the undistorted form.", "The defect's levels aren't settled, since at a charge of +1 the whole cell rearranged. Started from the same rearrangement, the perfect supercell falls by 0.45 eV in PBEsol, so at the search's rough settings the crystal itself isn't stable.", "The study goes on without counting those runs of the defect, so none of the numbers below is settled. Started from the distortion around one of the defect's states, the perfect supercell falls by 0.58 eV in PBEsol, and each state's energy may hold a gain of that kind. As the Fermi level rises through the gap, the defect's charge goes from +4 to 0, then −2, then −4. (+4/0) lies 0.52 eV above the valence-band top and 2.62 eV below the conduction-band bottom. It takes more than one electron at once (negative U), and there the charge +3 lies 0.42 eV higher, +2 lies 0.51 eV higher and +1 lies 0.07 eV higher. (0/−2) lies 0.69 eV above the valence-band top and 2.44 eV below the conduction-band bottom. It takes more than one electron at once (negative U), and there the charge −1 lies 0.33 eV higher. (−2/−4) lies 0.96 eV above the valence-band top and 2.17 eV below the conduction-band bottom. It takes more than one electron at once (negative U), and there the charge −3 lies 0.36 eV higher with its hole self-trapped (and its self-interaction taken out).", "At a charge of −4, its 6 nearest O (at first 2.11 Å away) move about 0.05 Å outwards. At a charge of −2, its 6 nearest O (at first 2.11 Å away) move by up to 0.3 Å outwards. At a charge of 0, one Pb atom nearby moves 1.2 Å towards the site, and then has 5 O at 2.09 to 2.22 Å, while one other Pb atom moves 0.8 Å towards the site. At a charge of +4, one O atom nearby moves 1.8 Å, and then has 2 O at 1.45 Å.", "Formation energy, not settled: 1.49 eV with the Fermi level in mid-gap (2.39 eV at the valence-band top and −4.78 eV at the conduction-band bottom), under the conditions of growth that favour the defect most, with a chemical potential, counted from the element at 0 K, of −9.03 eV for Zr, in equilibrium with O₂ gas at 1000 K and 1 bar and solid ZrO₂ from the Materials Project. Under the conditions that favour it least, it costs 2.79 eV more. Where the energy is below zero, the defect would form until it had moved the Fermi level. These energies put the crystal 47 meV per atom above its competing phases of other formulas, so it is taken as level with them, which narrows the chemical potentials' range or fixes them.", "At a charge of 0 the defect can capture an electron from the conduction-band bottom, which frees 2.11 eV. Its luminescence isn't settled, since its levels aren't, so these numbers are only for information. The atoms then move, by 17.4 amu^½ Å in mass-weighted distance, and give 1.08 eV to phonons, so the emission peaks at 1.03 eV. Of that relaxation, 0.22 eV is the correction for the cell's size, mostly for the ions' polarisation beyond it. The motion and its forces are only those within the cell. By the forces that set off that motion, the phonons' mean energy is 41 meV, and so the Huang–Rhys factor is 26. That makes the band 0.50 eV wide at half its height in the cold, and 0.61 eV at 300 K. The two states' parabolas cross 0.25 eV up, which is the classical barrier to capture without light. Any error in HSE06's gap passes into these energies. This capture is at the level (0/−1), 1.02 eV above the valence-band top and 2.11 eV below the conduction-band bottom. That isn't among the levels above, since the state at a charge of −1 misses being stable by 0.33 eV where it comes nearest. In that state, with one unpaired electron and 64% of the atoms' spin on two O and one Pb, its 6 nearest O (at first 2.11 Å away) move by 0.1 to 0.4 Å outwards.", "At a charge of +4, +3, +2, +1, 0, −1 and −2 at least one starting structure didn't settle, or rearranged the whole cell, and is left out. At a charge of −2 or above, the vacancy's holes can bond the anions around it in many ways. So further starting structures brought those anions together, or moved one towards the empty site. The most promising new structures, if any, were also relaxed in r²SCAN, and count where it finds them clearly lower. A still lower one isn't ruled out.", "These further numbers aren't settled. Another state at a charge of +1 isn't counted, since the whole cell rearranged. If it is counted, then by r²SCAN's own states, at +4, +3, +2, +1, 0, −1, −2, −3 and −4, without the trapped one, (+4/+1) lies 0.46 eV above the valence-band top, and (+1/−2) lies 0.69 eV above the valence-band top. A rearranged cell's energy may include the 0.45 eV that the perfect supercell gains too.", "The remaining notes are on the crystal's structure and ground state.", "Another structure of this formula, a measured one (COD 2003071) in space group Pbam, lies 13 meV per atom below the crystal."], "on_the_method": {"known_error": "This sort of defect wasn't checked systematically, but donors' levels deeper than 0.1 eV were 0.4 eV from measured ones on average, and anion vacancies' 0.6 eV; formation energies were 0.5 eV off for Schottky and Frenkel pairs, nearly all in halides, and a like calculation of neutral oxygen vacancies was 0.8 eV off."}}, "run_times": {"this_property": ["Our DFT code, r²SCAN single point (10 atoms, 4×4×4 k-mesh): 4 s on 4 vCPUs (AMD EPYC).", "Our DFT code, HSE06 single point with band energies (10 atoms, 4×4×4 k-mesh, bands at 1 k-point): 29 s on 16 vCPUs (AMD EPYC).", "Our DFT code, r²SCAN single point with band energies (10 atoms, 5×5×5 k-mesh, bands at 4 k-points): 7 s on 4 vCPUs (AMD EPYC).", "Our DFT code, r²SCAN DFPT Γ-point phonons, permittivity and Born charges with their ground state (10 atoms, 5×5×5 k-mesh, further k-points of its own for the field's response): 30 s on 16 vCPUs (AMD EPYC).", "pydefect, finite-size charge corrections, 49 runs: 2 to 4 s each on 4 vCPUs, summing to 2.2 min.", "Its runs, timed or not, include those on the perfect crystal, and any on an element, but not those behind its hull of competing phases."]}}